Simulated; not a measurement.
{"formula": "KBiP4O12", "space_group": "P2_1/c", "property": "Bader charges", "method": {"name": "r²SCAN, with Bader's analysis of the density", "program": "our DFT code", "known_error": "In our tests on over 100 crystals, our DFT code's and VASP's mean charges of an element differed by 0.01 e in the median, and by about 0.3 e at most, in perchlorates, where our DFT code's match a calculation with all the electrons."}, "notes": ["Sites are numbered by element in the order of the structure's list, and are given only where an element's atoms differ by 0.05 e or more.", "A Bader charge is not an oxidation state: in a salt it's usually smaller, and in an alloy it also counts how the atoms share the space.", "Our own script averages the atoms' charges, and gives any maximum of the density on a bond between two like atoms of a non-metal or metalloid to those atoms.", "The values leave out spin–orbit coupling.", "The remaining notes are on the crystal's structure and ground state.", "With spin–orbit coupling a gap in r²SCAN is usually too narrow, so it needn't be nearer the real one than the gap without."], "caution": "The crystal's structure or ground state is in some doubt; see the notes after the results.", "structure": {"cell": {"a": 10.49, "b": 9.05, "c": 12.838, "beta": 126.09}, "sites": [["K", "4e", 0.2541, 0.0752, 0.0465], ["Bi", "4e", 0.3154, 0.7255, 0.8147], ["P", "4e", 0.017, 0.022, 0.2644], ["P", "4e", 0.1957, 0.6047, 0.0167], ["P", "4e", 0.3165, 0.1703, 0.3559], ["P", "4e", 0.3834, 0.0955, 0.7395], ["O", "4e", 0.0348, 0.5471, 0.8876], ["O", "4e", 0.0576, 0.5888, 0.7018], ["O", "4e", 0.1429, 0.5894, 0.3193], ["O", "4e", 0.147, 0.1512, 0.3281], ["O", "4e", 0.1567, 0.7103, 0.0832], ["O", "4e", 0.257, 0.0497, 0.5928], ["O", "4e", 0.271, 0.2051, 0.7505], ["O", "4e", 0.3052, 0.6506, 0.9848], ["O", "4e", 0.3618, 0.0351, 0.3182], ["O", "4e", 0.4202, 0.2352, 0.4875], ["O", "4e", 0.4303, 0.5339, 0.3269], ["O", "4e", 0.4892, 0.6853, 0.7474]], "relaxed_in": "r²SCAN", "starting_structure": "a measured one from the Crystallography Open Database"}, "values": {"mean_charges_e": {"K": 0.91, "Bi": 2.26, "P": 3.87, "O": -1.55}, "charges_of_unlike_sites_e": {"O1": -1.59, "O2": -1.53, "O3": -1.53, "O4": -1.61, "O5": -1.52, "O6": -1.61, "O7": -1.6, "O8": -1.53, "O9": -1.53, "O10": -1.52, "O11": -1.53, "O12": -1.53}, "mean_basin_volumes_Å3": {"K": 21.2, "Bi": 16.3, "P": 2.9, "O": 16.0}}, "ground_state": {"method": "r²SCAN", "program": "our DFT code", "energy_above_hull_meV_per_atom": 0, "magnetic_order": "none"}, "notes_on_the_results": {"notes": ["The remaining notes are on the crystal's structure and ground state.", "The ground state's band edges weren't searched for again with spin–orbit coupling, so its gap with that may be too wide.", "Without spin–orbit coupling, a wide gap in r²SCAN of an oxide of Bi is typically within about 10% of the measured edge of absorption."]}, "run_times": {"this_property": ["Our DFT code, r²SCAN single point with Bader charges (72 atoms, 36 k-points): 56 s on 16 vCPUs (AMD EPYC)."]}}